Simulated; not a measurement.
{"formula": "CaCd4F10", "space_group": "I4/mmm", "property": "band gap", "method": {"name": "HSE06, without phonons or spin–orbit coupling, but for the values that name the coupling", "program": "dft"}, "notes": ["Coordinates of k are in the reciprocal axes of the conventional cell."], "values": {"band_gap_eV": 5.49, "gap_type": "indirect", "valence_top_at": "zone-boundary point k = (0.5, 0.5, 0)", "conduction_bottom_at": "Γ", "least_direct_gap_eV": 5.66, "least_direct_gap_at": "Γ", "band_gap_with_spin_orbit_eV": 5.48}, "structure": {"cell": {"a": 3.818, "c": 26.994}, "sites": [["Ca", "2a", 0, 0, 0], ["Cd", "4e", 0, 0, 0.2002], ["Cd", "4e", 0, 0, 0.3994], ["F", "4d", 0, 0.5, 0.25], ["F", "8g", 0, 0.5, 0.0504], ["F", "8g", 0, 0.5, 0.1503]], "relaxed_in": "r²SCAN", "starting_structure": "a calculated one from the Alexandria database"}, "ground_state": {"method": "r²SCAN", "program": "dft", "energy_above_hull_meV_per_atom": 1, "band_gap_eV": 4.09, "magnetic_order": "none"}, "notes_on_the_results": {"notes": ["The gap with spin–orbit coupling is HSE06's, less the 0.01 eV that the coupling takes from the gap in r²SCAN on this structure."], "on_the_method": {"known_error": "In our tests on ten ionic halides to which it gave 4 to 6 eV, HSE06 was 1.1 to 2.6 eV narrower than the measured band gap."}}, "run_times": {"this_property": ["HSE06 single point with band energies (15 atoms, 25 k-points, bands at 5 k-points): 26 s on 16 vCPUs (Intel Xeon).", "r²SCAN+SOC single point with band energies (15 atoms, 49 k-points, with a search for the band edges over many further k-points): 16 s on 16 vCPUs (Intel Xeon).", "Together these used 11 vCPU-minutes.", "Of these, the runs added for a study of the band edges with spin–orbit coupling (methods run: r²SCAN+SOC) used 4.3 vCPU-minutes.", "A calculation may also rest on runs that weren't added for it."]}}